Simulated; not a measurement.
{"material": "amorphous Si₅₇Mg₄₃ oxynitride with 40% N", "family": "silicate glasses and oxynitrides", "design": {"base": "Si", "second": "Mg", "second_percent": 43, "third": null, "third_percent": 0, "fourth": null, "fourth_percent": 0, "nitrogen": 40}, "nominal_atomic_percent": {"Mg": 18.63, "N": 22.67, "O": 34.01, "Si": 24.69}, "method": "One cell of this glass, which learned potentials quenched from the melt and DFT then relaxed. One cell's values scatter about the glass's. Springs kept the hot anions from pairing. So fast a quench leaves more disorder than a real glass has, and the composition may really crystallise or unmix. VASP then calculated the cells in r²SCAN+rVV10 at one k-point, without spin. A cell counts as relaxed if no force is over 0.15 eV/Å. A learned potential proposes how the ions follow a strain or a field, and directions in which it slides are pinned. That can leave one cell's modulus a fifth too high. The moduli are Voigt's averages, an upper bound. Neighbours are counted within 1.32 times the cation's usual distance to its three nearest anions, and their means are over the cations. The mean bond length averages each kind of bond's median. The formation energy is from the elements' crystals and molecules, whose runs had their own cutoff and k-meshes, with no correction. The electrons' responses are plain r²SCAN's. The spectrum is of independent electrons on a finer mesh, with the empty bands raised by HSE06's shift. Tauc's line is fitted where α is 30,000 to 200,000 per cm, and no gap is given where it ends well below the cells' lowest transitions. The index is at 633 nm, from ε∞ in a finite field, with that spectrum's dispersion.", "check_against_measurements": {"summary": "Against measurements on dense films and bulk glasses of oxides and oxynitrides, this method's mean error, and its root-mean-square error in a change, were: density 1% low and 5% (45 cases); Young's modulus 18% low and 21% (29 cases); index 1% high and 3% (34 cases); dielectric constant κ 3% low and 37% (76 cases); Tauc gap 13% low and 23% (31 cases, and 1 with no value). Over amorphous materials of all sorts, they were 1% high and 2% for 50 bond lengths, and 1% high and 13% for 53 coordination numbers. No formation energy or thermal conductivity was compared.", "properties": {"density": {"bar": "met", "least_change_taken_as_resolved": "12%"}, "Young's modulus": {"bar": "missed, with an error in a change of 21% (23% among films), against a bar of 11% and 64% for predicting no change", "least_change_taken_as_resolved": "26%"}, "refractive index": {"bar": "missed, with an error in a change of 4.1% among films, against a bar of 3.5% and 19% for predicting no change", "least_change_taken_as_resolved": "7%"}, "dielectric constant κ": {"bar": "missed, with an error in a change of 37% (45% among films), against a bar of 15% and 90% for predicting no change", "least_change_taken_as_resolved": "45%"}, "Tauc gap": {"bar": "missed, with an error in a change of 23%, against a bar of 9% and 39% for predicting no change", "least_change_taken_as_resolved": "26%"}, "mean bond length": {"bar": "missed, with an error in a change of 2.7% among films, against a bar of 2% and 22% for predicting no change", "least_change_taken_as_resolved": "4%"}, "mean coordination number": {"bar": "missed, with an error in a change of 13% (15% among films), against a bar of 10% and 69% for predicting no change", "least_change_taken_as_resolved": "17%"}}}, "atoms_in_the_cell": {"Mg": 18, "N": 22, "O": 33, "Si": 24}, "density_g_per_cm3": 2.881, "youngs_modulus_gpa": 134.84, "mean_coordination": 4.548, "mean_bond_length_angstrom": 1.905, "formation_energy_ev_per_atom": -2.212, "static_dielectric_constant": 8.726, "refractive_index": 1.762, "tauc_gap_ev": 5.076, "bulk_modulus_gpa": 92.762, "shear_modulus_gpa": 53.604, "electronic_dielectric_constant": 3.039, "hse06_gap_between_levels_at_gamma_ev": 4.01, "failures": [], "structure_from_the_learned_potential": {"cubic_cell_side_angstrom": 10.431, "positions_angstrom": {"Mg": [[4.333, 10.191, 8.068], [3.392, 1.846, 3.964], [1.549, 7.151, 6.918], [8.901, 6.459, 7.954], [8.196, 0.801, 4.068], [6.14, 1.428, 1.715], [4.858, 8.788, 0.478], [7.81, 9.983, 7.41], [8.321, 3.108, 6.146], [8.939, 3.766, 3.136], [6.49, 5.856, 1.142], [0.486, 4.977, 10.394], [1.662, 1.961, 7.58], [7.491, 8.565, 3.17], [2.045, 10.085, 5.835], [3.305, 6.165, 1.3], [5.334, 4.826, 6.894], [4.462, 7.123, 3.836]], "N": [[3.494, 10.02, 10.095], [4.869, 6.93, 9.871], [10.166, 7.052, 4.184], [10.13, 3.496, 1.324], [9.055, 8.907, 0.497], [3.793, 9.259, 4.492], [8.72, 4.157, 7.986], [5.677, 1.206, 8.085], [4.765, 2.002, 0.311], [0.663, 4.337, 4.315], [6.629, 7.222, 4.452], [6.319, 6.612, 7.296], [8.483, 8.118, 6.475], [0.794, 9.268, 9.942], [7.42, 5.795, 9.749], [3.468, 5.475, 7.578], [8.471, 4.888, 4.982], [2.408, 6.435, 3.442], [0.118, 5.728, 6.706], [2.686, 7.975, 8.363], [2.337, 0.127, 7.736], [1.106, 3.832, 8.665]], "O": [[1.87, 1.662, 5.413], [0.652, 7.108, 1.476], [0.671, 8.734, 5.945], [3.364, 3.959, 4.083], [9.762, 1.077, 0.448], [4.895, 1.033, 5.476], [3.56, 2.958, 8.54], [6.507, 10.129, 0.723], [6.963, 8.442, 9.22], [6.813, 7.776, 1.457], [7.533, 1.072, 6.052], [6.272, 3.236, 6.269], [3.482, 0.41, 2.268], [5.964, 3.794, 8.839], [2.657, 5.5, 9.95], [3.916, 8.143, 2.061], [9.025, 9.456, 4.14], [2.057, 4.31, 1.884], [1.39, 2.15, 3.167], [5.936, 9.16, 6.22], [8.007, 1.977, 2.234], [1.555, 8.986, 3.041], [7.844, 3.035, 10.341], [2.033, 1.894, 0.647], [0.065, 2.923, 6.464], [9.149, 0.126, 8.56], [4.803, 5.28, 2.189], [5.643, 4.933, 4.564], [10.218, 6.654, 9.56], [5.204, 2.602, 3.097], [6.388, 10.18, 3.69], [9.498, 2.199, 4.379], [7.472, 5.118, 2.646]], "Si": [[7.56, 4.193, 9.2], [0.609, 2.588, 4.768], [8.924, 2.358, 0.913], [7.163, 5.593, 4.177], [5.066, 2.41, 9.145], [7.402, 8.847, 0.362], [3.54, 6.648, 8.85], [6.066, 1.687, 6.524], [6.861, 7.682, 6.106], [1.039, 7.411, 3.09], [2.703, 4.368, 8.623], [9.782, 10.195, 9.948], [10.349, 4.212, 7.527], [2.066, 4.801, 3.501], [3.439, 1.006, 0.598], [1.227, 2.837, 1.699], [4.87, 4.129, 3.35], [9.662, 8.424, 5.238], [10.048, 5.544, 5.078], [2.215, 9.482, 9.032], [6.34, 6.868, 8.981], [10.411, 7.891, 0.15], [3.159, 9.332, 2.907], [5.293, 9.962, 4.875]]}}, "structure_relaxed_by_dft": {"cubic_cell_side_angstrom": 10.393, "positions_angstrom": {"Mg": [[4.342, 10.155, 8.045], [3.394, 1.836, 3.972], [1.51, 7.138, 6.917], [8.87, 6.428, 7.917], [8.161, 0.799, 4.054], [6.111, 1.416, 1.736], [4.864, 8.73, 0.481], [7.767, 9.957, 7.405], [8.291, 3.08, 6.113], [8.899, 3.752, 3.129], [6.45, 5.83, 1.117], [0.508, 4.968, 10.376], [1.649, 1.952, 7.551], [7.462, 8.557, 3.121], [2.052, 10.047, 5.817], [3.269, 6.126, 1.299], [5.291, 4.825, 6.826], [4.476, 7.069, 3.769]], "N": [[3.511, 9.98, 10.064], [4.846, 6.875, 9.832], [10.117, 7.023, 4.159], [10.091, 3.489, 1.324], [9.024, 8.849, 0.486], [3.771, 9.223, 4.475], [8.674, 4.125, 7.942], [5.679, 1.21, 8.073], [4.752, 2.025, 0.334], [0.661, 4.313, 4.301], [6.616, 7.217, 4.416], [6.275, 6.589, 7.25], [8.457, 8.092, 6.45], [0.809, 9.236, 9.929], [7.42, 5.795, 9.694], [3.425, 5.436, 7.54], [8.437, 4.862, 4.959], [2.404, 6.412, 3.431], [0.115, 5.697, 6.689], [2.674, 7.942, 8.34], [2.337, 0.13, 7.72], [1.09, 3.791, 8.654]], "O": [[1.878, 1.656, 5.4], [0.662, 7.047, 1.462], [0.677, 8.706, 5.909], [3.357, 3.936, 4.09], [9.712, 1.064, 0.484], [4.863, 1.033, 5.468], [3.542, 2.925, 8.513], [6.519, 10.126, 0.729], [6.902, 8.438, 9.168], [6.743, 7.758, 1.424], [7.501, 1.069, 6.026], [6.235, 3.236, 6.23], [3.483, 0.414, 2.266], [5.931, 3.805, 8.81], [2.634, 5.467, 9.918], [3.891, 8.104, 2.04], [8.99, 9.425, 4.103], [2.066, 4.281, 1.882], [1.389, 2.132, 3.159], [5.918, 9.141, 6.203], [7.963, 1.989, 2.247], [1.539, 8.959, 3.007], [7.805, 3.031, 10.307], [2.02, 1.872, 0.633], [0.073, 2.904, 6.439], [9.128, 0.138, 8.535], [4.78, 5.272, 2.197], [5.616, 4.946, 4.558], [10.208, 6.621, 9.499], [5.199, 2.585, 3.112], [6.352, 10.159, 3.666], [9.458, 2.184, 4.368], [7.438, 5.102, 2.62]], "Si": [[7.531, 4.185, 9.16], [0.612, 2.572, 4.748], [8.877, 2.357, 0.922], [7.146, 5.588, 4.155], [5.057, 2.411, 9.126], [7.377, 8.827, 0.341], [3.519, 6.608, 8.808], [6.038, 1.689, 6.506], [6.836, 7.662, 6.074], [1.033, 7.381, 3.081], [2.68, 4.331, 8.595], [9.76, 10.159, 9.928], [10.307, 4.184, 7.511], [2.064, 4.78, 3.499], [3.44, 1.006, 0.598], [1.222, 2.814, 1.689], [4.86, 4.113, 3.356], [9.626, 8.399, 5.207], [10.012, 5.521, 5.063], [2.223, 9.447, 9.011], [6.31, 6.842, 8.933], [10.388, 7.851, 0.141], [3.144, 9.298, 2.89], [5.266, 9.928, 4.858]]}}, "run_times": ["melt and quench on the learned potential PET-MAD-S 1.6 (with VASP's single points, to correct its pressure), 6 runs (97 atoms): 4,714 to 6,006 s each on 4 vCPUs (AMD EPYC).", "r²SCAN+rVV10 relaxation in VASP, 6 runs (97 atoms): 210 to 728 s each on 16 vCPUs (AMD EPYC).", "r²SCAN response to a field in VASP, 4 runs (97 atoms): 325 to 1,159 s each on 16 vCPUs (AMD EPYC, Intel Xeon).", "r²SCAN+rVV10 force constants in VASP, 4 runs (97 atoms): 460 to 1,167 s each on 16 vCPUs (AMD EPYC).", "r²SCAN+rVV10 elastic constants in VASP, 6 runs (97 atoms): 640 to 1,155 s each on 16 vCPUs (AMD EPYC, Intel Xeon).", "HSE06 levels in VASP, 4 runs (97 atoms): 117 to 160 s each on 16 vCPUs (AMD EPYC).", "r²SCAN optical spectrum in VASP, 4 runs (97 atoms): 509 to 1,006 s each on 16 vCPUs (AMD EPYC, Intel Xeon)."]}